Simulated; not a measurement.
{"material": "amorphous La₅₂Hf₄₈ oxide", "family": "amorphous high-κ oxides", "design": {"base": "Hf", "second": "La", "second_percent": 52, "third": null, "third_percent": 0, "fourth": null, "fourth_percent": 0, "nitrogen": 0}, "nominal_atomic_percent": {"Hf": 17.52, "La": 18.98, "O": 63.5}, "method": "One cell of this glass, which learned potentials quenched from the melt and DFT then relaxed. One cell's values scatter about the glass's. Springs kept the hot anions from pairing. So fast a quench leaves more disorder than a real glass has, and the composition may really crystallise or unmix. VASP then calculated the cells in r²SCAN+rVV10 at one k-point, without spin. A cell counts as relaxed if no force is over 0.15 eV/Å. A learned potential proposes how the ions follow a strain or a field, and directions in which it slides are pinned. That can leave one cell's modulus a fifth too high. The moduli are Voigt's averages, an upper bound. Neighbours are counted within 1.32 times the cation's usual distance to its three nearest anions, and their means are over the cations. The mean bond length averages each kind of bond's median. The formation energy is from the elements' crystals and molecules, whose runs had their own cutoff and k-meshes, with no correction. The electrons' responses are plain r²SCAN's. The spectrum is of independent electrons on a finer mesh, with the empty bands raised by HSE06's shift. Tauc's line is fitted where α is 30,000 to 200,000 per cm, and no gap is given where it ends well below the cells' lowest transitions. The index is at 633 nm, from ε∞ in a finite field, with that spectrum's dispersion.", "check_against_measurements": {"summary": "Against measurements on dense films and bulk glasses of oxides and oxynitrides, this method's mean error, and its root-mean-square error in a change, were: density 1% low and 5% (45 cases); Young's modulus 18% low and 21% (29 cases); index 1% high and 3% (34 cases); dielectric constant κ 3% low and 37% (76 cases); Tauc gap 13% low and 23% (31 cases, and 1 with no value). Over amorphous materials of all sorts, they were 1% high and 2% for 50 bond lengths, and 1% high and 13% for 53 coordination numbers. No formation energy or thermal conductivity was compared.", "properties": {"density": {"bar": "met", "least_change_taken_as_resolved": "12%"}, "Young's modulus": {"bar": "missed, with an error in a change of 21% (23% among films), against a bar of 11% and 64% for predicting no change", "least_change_taken_as_resolved": "26%"}, "refractive index": {"bar": "missed, with an error in a change of 4.1% among films, against a bar of 3.5% and 19% for predicting no change", "least_change_taken_as_resolved": "7%"}, "dielectric constant κ": {"bar": "missed, with an error in a change of 37% (45% among films), against a bar of 15% and 90% for predicting no change", "least_change_taken_as_resolved": "57%"}, "Tauc gap": {"bar": "missed, with an error in a change of 23%, against a bar of 9% and 39% for predicting no change", "least_change_taken_as_resolved": "26%"}, "mean bond length": {"bar": "missed, with an error in a change of 2.7% among films, against a bar of 2% and 22% for predicting no change", "least_change_taken_as_resolved": "4%"}, "mean coordination number": {"bar": "missed, with an error in a change of 13% (15% among films), against a bar of 10% and 69% for predicting no change", "least_change_taken_as_resolved": "17%"}}}, "known_limit": "In the comparison with measurements, five of nine films with much La or Zr had a calculated κ of 1.6 to 1.8 times the measured one, though two of LaLuO₃ had a third too little. So a rise in κ that comes from adding either may not be real.", "atoms_in_the_cell": {"Hf": 18, "La": 20, "O": 66}, "density_g_per_cm3": 7.478, "youngs_modulus_gpa": 84.38, "mean_coordination": 6.342, "mean_bond_length_angstrom": 2.305, "formation_energy_ev_per_atom": -3.739, "bulk_modulus_gpa": 90.244, "shear_modulus_gpa": 31.388, "failures": [], "structure_from_the_learned_potential": {"cubic_cell_side_angstrom": 11.657, "positions_angstrom": {"Hf": [[7.121, 8.375, 5.351], [7.935, 1.194, 9.887], [5.739, 3.093, 10.861], [8.145, 3.269, 1.519], [1.898, 8.562, 0.342], [5.822, 4.889, 6.033], [3.464, 4.396, 8.235], [0.765, 6.987, 3.514], [4.342, 0.399, 0.227], [4.576, 10.215, 6.366], [7.421, 9.937, 8.399], [2.93, 4.827, 4.044], [6.186, 1.532, 7.19], [5.794, 8.698, 0.5], [0.356, 10.784, 2.075], [7.84, 11.149, 1.348], [0.679, 10.528, 5.341], [0.102, 7.043, 9.778]], "La": [[2.096, 10.538, 8.651], [5.106, 7.037, 9.397], [8.357, 6.95, 10.898], [9.101, 4.976, 4.706], [8.141, 0.179, 4.7], [0.446, 2.514, 3.019], [1.396, 1.759, 10.707], [9.471, 8.598, 2.78], [10.446, 0.74, 7.49], [2.834, 1.814, 6.169], [5.251, 2.264, 3.163], [3.575, 8.988, 3.304], [6.081, 5.763, 2.395], [0.224, 4.488, 6.784], [10.962, 5.072, 0.898], [10.588, 10.333, 10.666], [2.891, 4.981, 0.217], [2.425, 7.267, 6.767], [8.544, 4.269, 8.559], [10.322, 7.898, 6.77]], "O": [[6.082, 1.108, 11.115], [1.138, 4.962, 3.067], [8.472, 5.275, 1.08], [7.62, 9.716, 3.907], [9.763, 5.422, 6.905], [3.876, 8.487, 11.397], [2.92, 10.448, 5.206], [4.767, 3.174, 7.049], [10.342, 10.717, 5.746], [3.931, 9.049, 7.813], [4.308, 0.394, 7.268], [0.371, 9.105, 3.766], [0.361, 6.612, 7.919], [5.911, 1.175, 5.142], [1.112, 8.898, 10.071], [0.203, 0.078, 9.376], [0.901, 9.16, 6.854], [3.932, 0.883, 2.041], [7.486, 1.225, 2.349], [10.083, 3.167, 1.999], [6.599, 0.112, 8.69], [1.121, 6.579, 11.49], [9.537, 2.129, 9.087], [0.267, 0.571, 0.777], [9.076, 10.92, 8.853], [1.989, 3.024, 8.371], [5.446, 8.069, 2.328], [7.211, 5.956, 9.269], [1.134, 3.567, 0.503], [9.017, 7.559, 4.818], [5.991, 3.65, 1.12], [10.135, 8.223, 9.601], [2.883, 11.537, 10.608], [7.493, 3.93, 3.333], [6.642, 8.91, 9.947], [2.538, 4.705, 6.213], [6.629, 10.311, 6.476], [0.212, 6.513, 5.372], [4.737, 5.945, 7.329], [4.586, 4.551, 9.962], [8.711, 0.08, 11.395], [2.679, 6.084, 8.988], [2.648, 2.787, 4.057], [6.668, 2.668, 8.936], [4.916, 4.356, 4.386], [7.929, 9.022, 0.889], [7.465, 3.94, 6.428], [11.499, 9.154, 0.896], [3.813, 2.389, 11.307], [10.665, 6.603, 2.635], [6.099, 6.74, 0.056], [9.666, 10.886, 2.304], [0.634, 0.241, 3.753], [2.137, 7.526, 2.034], [1.093, 0.369, 6.706], [2.751, 6.887, 4.455], [2.225, 10.172, 1.573], [5.787, 10.683, 0.988], [3.833, 5.08, 2.223], [7.976, 8.34, 7.227], [5.078, 8.665, 5.155], [10.375, 5.614, 10.305], [6.702, 6.372, 4.956], [10.967, 3.299, 5.07], [8.166, 1.187, 6.712], [7.918, 2.932, 11.141]]}}, "structure_relaxed_by_dft": {"cubic_cell_side_angstrom": 11.61, "positions_angstrom": {"Hf": [[7.096, 8.357, 5.292], [7.914, 1.172, 9.842], [5.729, 3.079, 10.821], [8.104, 3.238, 1.535], [1.887, 8.54, 0.329], [5.836, 4.881, 6.003], [3.454, 4.382, 8.196], [0.768, 6.953, 3.487], [4.321, 0.396, 0.221], [4.569, 10.184, 6.322], [7.383, 9.89, 8.362], [2.924, 4.811, 4.045], [6.128, 1.517, 7.178], [5.775, 8.666, 0.478], [0.336, 10.752, 2.077], [7.801, 11.089, 1.371], [0.669, 10.48, 5.315], [0.101, 7.018, 9.734]], "La": [[2.109, 10.509, 8.598], [5.065, 7.015, 9.36], [8.314, 6.918, 10.859], [9.123, 4.901, 4.652], [8.111, 0.194, 4.686], [0.496, 2.478, 2.946], [1.386, 1.761, 10.645], [9.45, 8.566, 2.74], [10.418, 0.761, 7.449], [2.803, 1.805, 6.128], [5.216, 2.257, 3.161], [3.567, 8.958, 3.269], [6.09, 5.75, 2.394], [0.222, 4.442, 6.814], [10.905, 5.037, 0.872], [10.53, 10.291, 10.617], [2.9, 4.977, 0.245], [2.429, 7.256, 6.732], [8.505, 4.25, 8.518], [10.272, 7.834, 6.731]], "O": [[6.074, 1.093, 11.074], [1.145, 4.933, 3.035], [8.412, 5.269, 1.112], [7.563, 9.72, 3.829], [9.713, 5.414, 6.861], [3.864, 8.448, 11.331], [2.898, 10.393, 5.177], [4.744, 3.164, 7.034], [10.28, 10.68, 5.714], [3.933, 9.016, 7.779], [4.243, 0.38, 7.273], [0.367, 9.062, 3.739], [0.375, 6.572, 7.882], [5.819, 1.132, 5.145], [1.099, 8.864, 10.018], [0.195, 0.091, 9.339], [0.892, 9.118, 6.824], [3.899, 0.873, 2.032], [7.469, 1.227, 2.362], [10.025, 3.195, 2.087], [6.53, 0.089, 8.67], [1.1, 6.543, 11.446], [9.523, 2.151, 9.056], [0.287, 0.639, 0.833], [9.011, 10.914, 8.833], [1.952, 3.031, 8.347], [5.447, 8.049, 2.32], [7.174, 5.937, 9.223], [1.121, 3.545, 0.511], [8.973, 7.546, 4.762], [5.973, 3.622, 1.135], [10.074, 8.195, 9.547], [2.858, 11.477, 10.57], [7.457, 3.893, 3.352], [6.612, 8.878, 9.923], [2.52, 4.678, 6.186], [6.615, 10.28, 6.426], [0.191, 6.466, 5.329], [4.712, 5.926, 7.281], [4.564, 4.529, 9.925], [8.677, 0.087, 11.377], [2.678, 6.083, 8.961], [2.659, 2.772, 4.025], [6.637, 2.646, 8.91], [4.893, 4.326, 4.391], [7.924, 8.984, 0.86], [7.457, 3.894, 6.389], [11.447, 9.119, 0.881], [3.802, 2.372, 11.252], [10.635, 6.583, 2.577], [6.054, 6.698, 0.059], [9.675, 10.86, 2.293], [0.659, 0.243, 3.748], [2.142, 7.484, 2.005], [1.091, 0.355, 6.688], [2.737, 6.866, 4.43], [2.215, 10.134, 1.559], [5.761, 10.638, 0.999], [3.843, 5.075, 2.232], [7.916, 8.298, 7.179], [5.05, 8.625, 5.128], [10.321, 5.575, 10.228], [6.679, 6.356, 4.912], [10.953, 3.202, 5.122], [8.107, 1.171, 6.717], [7.9, 2.92, 11.103]]}}, "run_times": ["melt and quench on the learned potential PET-MAD-S 1.6 (with VASP's single points, to correct its pressure), 6 runs (96 to 104 atoms): 7,122 to 15,261 s each on 4 vCPUs (AMD EPYC, Intel Xeon).", "r²SCAN+rVV10 relaxation in VASP, 6 runs (96 to 104 atoms): 657 to 3,666 s each on 16 vCPUs (AMD EPYC, Intel Xeon).", "r²SCAN response to a field in VASP, 4 runs (96 to 104 atoms): 2,564 to 5,203 s each on 16 vCPUs (AMD EPYC, Intel Xeon).", "r²SCAN+rVV10 force constants in VASP, 4 runs (96 to 104 atoms): 1,064 to 1,668 s each on 16 vCPUs (AMD EPYC, Intel Xeon).", "r²SCAN+rVV10 elastic constants in VASP, 6 runs (96 to 104 atoms): 2,141 to 5,741 s each on 16 vCPUs (AMD EPYC, Intel Xeon).", "HSE06 levels in VASP, 4 runs (96 to 104 atoms): 401 to 686 s each on 16 vCPUs (AMD EPYC).", "r²SCAN optical spectrum in VASP, 4 runs (96 to 104 atoms): 920 to 1,694 s each on 16 vCPUs (AMD EPYC, Intel Xeon).", "r²SCAN response to a field in VASP (again, by damped steps, as the Born charges had missed their sum rule) (104 atoms): 2,296 s on 16 vCPUs (Intel Xeon)."]}